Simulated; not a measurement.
{"formula": "InAlSb2", "space_group": "R3m", "property": "point defect", "of": {"defect": "In on Al's site"}, "method": {"name": "DD-RSH-CAM supercell at one k-point, with the atoms held where r²SCAN+rVV10 left them after a search in PBEsol, and corrected for its size", "program": "VASP 6.6.1, with our DFT code for the band gap and the permittivities, and pydefect 0.10.1 for the correction", "known_error": "This sort of defect wasn't checked systematically, but donors' levels deeper than 0.1 eV were 0.4 eV from measured ones on average, and anion vacancies' 0.2 eV."}, "notes": ["Charges from +2 to −2 were calculated, in a supercell of 48 atoms whose images lie 11.9 Å apart. There, at one mean-value k-point, away from Γ, VASP relaxed 17 defect structures with PBEsol, and then, with r²SCAN+rVV10, the best at each charge that the defect held. A relaxation stops, often at its first step in the second functional, once it is predicted to gain under 4 meV more in the first or 8 meV in the second, and that gain is counted. One that runs out of steps may have up to 50 meV left. The size correction (after Kumagai and Oba) uses a static permittivity of 13.6 to 13.7 by axis.", "An electron that might trap itself beside it wasn't sought. Only the nearest neighbours are listed, so longer bonds may be left out.", "The remaining notes are on the crystal's structure and ground state.", "Without spin–orbit coupling, a narrow gap in r²SCAN+rVV10 of a compound of Sb, Te, Hg or Tl can be too wide as well as too narrow.", "With spin–orbit coupling a gap in r²SCAN+rVV10 is usually too narrow, so it needn't be nearer the real one than the gap without."], "values": {"host_band_gap_eV": 1.23, "stable_charges": [0], "transition_levels": []}, "structure": {"cell": {"a": 4.48, "c": 21.959}, "sites": [["In", "3a", 0, 0, 0], ["Al", "3a", 0, 0, 0.4989], ["Sb", "3a", 0, 0, 0.1285], ["Sb", "3a", 0, 0, 0.6199]], "relaxed_in": "r²SCAN+rVV10", "starting_structure": "a calculated one from the Alexandria database"}, "ground_state": {"method": "r²SCAN+rVV10", "program": "our DFT code", "energy_above_hull_meV_per_atom": 15, "magnetic_order": "none"}, "notes_on_the_results": {"notes": ["VASP then ran DD-RSH-CAM on one of the defect's structures and on the perfect cell, with the atoms held. Those are the states that were stable in r²SCAN or might become so, and the hybrid hasn't tested any other charge. The valence-band top is the perfect cell's highest level, moved by r²SCAN's step from its k-point to the true top, and the gap of 1.2 eV is DD-RSH-CAM's by our DFT code. These values leave out spin–orbit coupling, which narrows the ground state's gap by 0.22 eV. DD-RSH-CAM's share of exact exchange falls from 100% at short range to 8% at long range, which is the inverse of the crystal's electronic permittivity, and is half way between at 0.4 Å.", "The defect is neutral at every Fermi level, with no level found in the gap. No positive state was found to be stable in the gap. No negative state was found to be stable in the gap.", "Counting from the valence-band top, the study from r²SCAN+rVV10's energies, in HSE06's gap of 1.2 eV, has no level in the gap.", "At a charge of 0, it has 4 Sb at 2.80 to 2.84 Å, where Al had 4 Sb at 2.66 to 2.71 Å.", "The remaining notes are on the crystal's structure and ground state.", "The crystal lies 15 meV per atom above another structure of this formula, one from Alexandria in space group I-42d."]}, "run_times": {"this_property": ["Our DFT code, r²SCAN DFPT permittivity and Born charges with their ground state (4 atoms, 196 k-points, 9×9×9 k-mesh for the density and further k-points of its own for the field's response): 1.9 min on 4 vCPUs (AMD EPYC).", "Our DFT code, RPA@r²SCAN dielectric matrix at one q-point with its ground state (4 atoms, 4 k-points, 1,142 empty bands, 150 eV screening cutoff): 10 s on 16 vCPUs (AMD EPYC).", "Our DFT code, DD-RSH-CAM single point (4 atoms, 108 k-points): 20 s on 16 vCPUs (AMD EPYC).", "Our DFT code, r²SCAN single point, 2 runs (4 atoms): 4 s (108 k-points) and 7 s (338 k-points) on 4 vCPUs (AMD EPYC).", "Our DFT code, r²SCAN single point with band energies, 3 runs (4 atoms, 196 k-points): from 6 s (bands at 3 k-points) to 10 s (bands at 98 k-points) on 4 vCPUs (AMD EPYC), summing to 25 s.", "Our DFT code, HSE06 single point (4 atoms, 108 k-points): 15 s on 16 vCPUs (AMD EPYC).", "Our DFT code, r²SCAN DFPT Γ-point phonons, permittivity and Born charges with their ground state (4 atoms, 196 k-points, 9×9×9 k-mesh for the density and further k-points of its own for the field's response): 57 s on 16 vCPUs (AMD EPYC).", "pydefect, finite-size charge corrections, 14 runs: 2 to 3 s each on 4 vCPUs (Intel Xeon), summing to 34 s.", "Its runs, timed or not, include those on the perfect crystal, and the semilocal search for the defect's structures."]}}